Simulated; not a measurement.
{"formula": "HoTaO4", "space_group": "C2/c", "property": "point defect", "of": {"defect": "Ta on Ho's site"}, "method": {"name": "DD-RSH-CAM supercell at one k-point, with the atoms held where r²SCAN left them after a search in PBEsol, and corrected for its size", "program": "VASP 6.6.1, with our DFT code for the band gap and the permittivities, and pydefect 0.10.1 for the correction"}, "notes": ["Charges from +2 to −4 were calculated, in a supercell of 60 atoms whose images lie 9.8 Å apart. There, at one mean-value k-point, away from Γ, VASP relaxed 29 defect structures with PBEsol, and then, with r²SCAN, the best at each charge that the defect held. A relaxation stops, often at its first step in the second functional, once it is predicted to gain under 4 meV more in the first or 8 meV in the second, and that gain is counted. One that runs out of steps may have up to 50 meV left. The size correction (after Kumagai and Oba) uses a static permittivity of 13 to 29 by axis.", "Where Ta has a partly filled d or f shell, its levels are less sure, since its structures and spins come from semilocal functionals, and a hybrid too can misplace such a shell.", "Each charge's spin was chosen at a k-point that splits degenerate levels, and in PBEsol unless another came close there, so a higher one may be the true one. Only the nearest neighbours are listed, so longer bonds may be left out.", "The remaining notes are on the crystal's structure and ground state.", "Ho is calculated as trivalent, with its 4f electrons held in the core, so their moment and levels are left out. Its PAW file is pslibrary's, regenerated with an added f projector that was set by agreement with VASP.", "The gap in r²SCAN is usually too narrow, but the 4f levels that are left out, above all Pr's and Tb's, can really lie inside a wide gap, and make the real one narrower still.", "The ground state's values with spin–orbit coupling are our DFT code's without it, plus the changes that VASP finds in r²SCAN, since our DFT code can't add it with our PAW files that hold 4f electrons in the core."], "caution": "Some of these results are doubtful; see the notes after them.", "values": {"host_band_gap_eV": 6.97, "stable_charges": [2, 1, 0, -1, -2, -4], "transition_levels": [{"charges": "+2/+1", "above_valence_band_eV": 4.44, "below_conduction_band_eV": 2.53}, {"charges": "+1/0", "above_valence_band_eV": 5.72, "below_conduction_band_eV": 1.26}, {"charges": "0/-1", "above_valence_band_eV": 5.9, "below_conduction_band_eV": 1.08}, {"charges": "-1/-2", "above_valence_band_eV": 6.12, "below_conduction_band_eV": 0.85}, {"charges": "-2/-4", "above_valence_band_eV": 6.4, "below_conduction_band_eV": 0.57}]}, "structure": {"cell": {"a": 6.963, "b": 10.901, "c": 5.048, "beta": 130.83}, "sites": [["Ho", "4e", 0, 0.1312, 0.25], ["Ta", "4e", 0, 0.6026, 0.25], ["O", "8f", 0.1587, 0.2894, 0.6604], ["O", "8f", 0.2442, 0.4687, 0.2133]], "relaxed_in": "r²SCAN", "starting_structure": "a calculated one from the Materials Project"}, "ground_state": {"method": "r²SCAN", "program": "our DFT code", "energy_above_hull_meV_per_atom": 0, "magnetic_order_without_4f_moments": "none"}, "notes_on_the_results": {"notes": ["VASP then ran DD-RSH-CAM on seven of the defect's structures and on the perfect cell, with the atoms held. Those are the states that were stable in r²SCAN or might become so, with any other spin that lay lowest in PBEsol but that neither of the two could hold, and the hybrid hasn't tested any other charge. The valence-band top is the perfect cell's highest level, moved by r²SCAN's step from its k-point to the true top, and the gap of 7.0 eV is DD-RSH-CAM's by our DFT code. These values leave out spin–orbit coupling, which narrows the ground state's gap by 0.04 eV. The 4f electrons of Ho are held in the core, so any band edge, level or trapping that they would bring is left out. DD-RSH-CAM's share of exact exchange falls from 100% at short range to 23% at long range, which is the inverse of the crystal's electronic permittivity, and is half way between at 0.3 Å. Where a band edge is made of d levels whose shell isn't full, DD-RSH-CAM's gap can be far too wide: by 1 to 3 eV in the monoxides from MnO to NiO (Liu et al., 2020, J. Phys.: Condens. Matter 32, 015502). In our tests it is 0.7 eV too wide in TiO₂, whose shell is empty, and in LiCoO₂, whose cobalt has no moment, it is 6.5 eV where HSE06 gives 4.2.", "As the Fermi level rises through the gap, the defect's charge goes from +2 to +1, then 0, then −1, then −2, then −4. (+2/+1) lies 4.44 eV above the valence-band top and 2.53 eV below the conduction-band bottom. (+1/0) lies 5.72 eV above the valence-band top and 1.26 eV below the conduction-band bottom. (0/−1) lies 5.90 eV above the valence-band top and 1.08 eV below the conduction-band bottom. (−1/−2) lies 6.12 eV above the valence-band top and 0.85 eV below the conduction-band bottom. (−2/−4) lies 6.40 eV above the valence-band top and 0.57 eV below the conduction-band bottom. It takes more than one electron at once (negative U), and there the charge −3 lies 0.44 eV higher.", "Counting from the valence-band top, the study from r²SCAN's energies, in HSE06's gap of 5.7 eV, has (+2/+1) at 3.97 eV; (+1/0) at 4.90 eV; (0/−1) at 5.18 eV; (−1/−2) at 5.47 eV; (−2/−4) at 5.55 eV. That puts (+2/+1) 1.75 eV, (+1/0) 0.81 eV, (0/−1) 0.54 eV, (−1/−2) 0.25 eV and (−2/−4) 0.16 eV below HSE06's conduction-band bottom. Not all of that study's levels are settled.", "At a charge of +2, it has 8 O at 2.04 to 2.31 Å, where Ho had 8 O at 2.28 to 2.43 Å. At a charge of +1, with one unpaired electron and 91% of the atoms' spin on one Ta, it has 8 O at 2.14 to 2.30 Å, where Ho had 8 O at 2.28 to 2.43 Å. At a charge of 0, with two unpaired electrons and 78% of the atoms' spin on one Ta, it has 8 O at 2.14 to 2.50 Å, where Ho had 8 O at 2.28 to 2.43 Å. At a charge of −1, with one unpaired electron and 90% of the atoms' spin on three Ta, it has 8 O at 2.05 to 2.61 Å, where Ho had 8 O at 2.28 to 2.43 Å. At a charge of −2, with two unpaired electrons and 90% of the atoms' spin on four Ta, it has 7 O at 2.04 to 2.29 Å, where Ho had 8 O at 2.28 to 2.43 Å (of which 1 O is now 2.71 Å away).", "At a charge of −1, DD-RSH-CAM leaves a force of 1.2 eV/Å, net of any in the perfect cell, on an atom, so that state might gain up to some tenths of an eV by relaxing.", "In r²SCAN another spin lay about as low at a charge of 0. The hybrid may not have been run with that spin, so such a charge may be more stable than it seems here.", "The charges 0 and −1 are stable by 0.11 eV at most, which is within this method's error, so they may not all be stable. In the study in r²SCAN, the last electron at a charge of −1, −2 and −4 is bound hardly more deeply, if at all, than one that traps itself in the perfect crystal, which gains 0.63 eV with its self-interaction avoided. So it may belong or pass to the host, and those charges may not be stable.", "Another form of this crystal is 3 meV per atom lower, so this one may be unstable to a distortion that this supercell can't hold."], "on_the_method": {"known_error": "This sort of defect wasn't checked systematically, but donors' levels deeper than 0.1 eV were 0.4 eV from measured ones on average, and anion vacancies' 0.2 eV."}}, "run_times": {"this_property": ["Our DFT code, r²SCAN DFPT permittivity and Born charges with their ground state (12 atoms, 75 k-points, 144-point k-mesh for the field's response in a reduced basis, 672-point k-mesh for the sum of the electric susceptibility): 6.8 min on 4 vCPUs (Intel Xeon 6975P-C).", "Our DFT code, RPA@r²SCAN dielectric matrix at one q-point with its ground state (12 atoms, 4 k-points, 1,301 empty bands, 150 eV screening cutoff): 20 s on 16 vCPUs (Intel Xeon).", "Our DFT code, DD-RSH-CAM single point (12 atoms, 45 k-points): 17 s on 16 vCPUs (AMD EPYC).", "Our DFT code, DD-RSH-CAM's screened stand-in single point with band energies (12 atoms, 45 k-points, bands at 4 k-points): 75 s on 16 vCPUs (Intel Xeon).", "Our DFT code, r²SCAN single point (12 atoms, 75 k-points): 6 s on 4 vCPUs (AMD EPYC 9R45).", "Our DFT code, HSE06 single point with band energies (12 atoms, 45 k-points, bands at 4 k-points): 52 s on 16 vCPUs (Intel Xeon).", "Our DFT code, r²SCAN single point with band energies (12 atoms, 147 k-points, bands at 4 k-points): 11 s on 4 vCPUs (Intel Xeon 6975P-C).", "Our DFT code, r²SCAN DFPT Γ-point phonons, permittivity and Born charges with their ground state (12 atoms, 75 k-points, 144-point k-mesh for the field's response in a reduced basis, 672-point k-mesh for the sum of the electric susceptibility): 11 min on 4 vCPUs (Intel Xeon 6975P-C).", "pydefect, finite-size charge corrections, 36 runs: 2 to 4 s each on 4 vCPUs (AMD EPYC), summing to 95 s.", "Its runs, timed or not, include those on the perfect crystal, and the semilocal search for the defect's structures."]}}